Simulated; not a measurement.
{"formula": "ScCu3Ga2", "space_group": "P6_3/mmc", "property": "electric field gradients and quadrupole couplings", "method": {"name": "r²SCAN", "program": "dft", "known_error": "In our tests on 74 crystals, 83 quadrupole couplings of various elements lay typically 10% from the measured ones, and within 25% four times in five, though small ones can be far off."}, "notes": ["The gradients are for atoms at rest. Vzz is the tensor's principal value of largest size. A coupling is the size of eQVzz/h, for the isotope's tabulated quadrupole moment Q (Stone, IAEA, INDC(NDS)-0833, 2021). A site's number counts its element's sites in the structure's order."], "caution": "Some of these results are doubtful; see the notes after them.", "values": {"sites": {"Sc": {"Vzz_1e21_V_per_m2": -0.95, "asymmetry": 0.0, "isotope": "45Sc", "quadrupole_coupling_size_MHz": 5.03, "highest_NQR_line_MHz": 1.08}, "Cu1": {"Vzz_1e21_V_per_m2": -1.21, "asymmetry": 0.0, "Vzz_axis": "along c", "isotope": "63Cu", "quadrupole_coupling_size_MHz": 6.44, "highest_NQR_line_MHz": 3.22}, "Cu2": {"Vzz_1e21_V_per_m2": -1.7, "asymmetry": 0.0, "Vzz_axis": "along c (along its bonds to Cu and Ga)", "isotope": "63Cu", "quadrupole_coupling_size_MHz": 9.04, "highest_NQR_line_MHz": 4.52}, "Ga": {"Vzz_1e21_V_per_m2": 5.26, "asymmetry": 0.0, "isotope": "69Ga", "quadrupole_coupling_size_MHz": 21.7, "highest_NQR_line_MHz": 10.9}}}, "structure": {"cell": {"a": 4.132, "c": 11.703}, "sites": [["Sc", "2b", 0, 0, 0.25], ["Cu", "2a", 0, 0, 0], ["Cu", "4f", "1/3", "2/3", 0.1363], ["Ga", "4f", "1/3", "2/3", 0.587]], "relaxed_in": "r²SCAN", "starting_structure": "a calculated one from the Alexandria database"}, "ground_state": {"method": "r²SCAN", "program": "dft", "energy_above_hull_meV_per_atom": 35, "magnetic_order": "none"}, "notes_on_the_results": {"notes": ["By Löwdin's projections, Cu1's d orbitals hold 9.70 electrons, and dxy + dx²−y² − (dxz + dyz)/2 − dz² is 0.00, with z along the axis of Vzz; Cu2's d orbitals hold 9.69 electrons, and dxy + dx²−y² − (dxz + dyz)/2 − dz² is −0.01, with z along the axis of Vzz. These counts move charge from anions to cations, so they compare only between sites with like neighbours, and to about 0.03 electron. A positive imbalance makes Vzz more positive, but uneven p orbitals, which aren't counted, often outweigh it.", "At Sc and Ga, a coarser mesh of k-points may change the gradient by up to a quarter, or by 0.04 × 10²¹ V/m² where it is small."]}, "run_times": {"this_property": ["r²SCAN single point with electric field gradients (12 atoms, 1,536 k-points): 15 s on 16 vCPUs (AMD EPYC).", "r²SCAN single point with electric field gradients (12 atoms, 720 k-points): 28 s on 4 vCPUs (AMD EPYC).", "r²SCAN single point (12 atoms, 720 k-points): 40 s on 4 vCPUs (AMD EPYC).", "Together these used 8.5 vCPU-minutes."]}}